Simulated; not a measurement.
{"formula": "SrCaTe2", "space_group": "P6_3/mmc", "property": "relaxed structure and formation energy", "method": {"name": "r²SCAN+rVV10", "program": "dft"}, "notes": ["A learned potential took the relaxation's first steps, and DFT finished it. No distortion of lower symmetry was looked for, except any that an order of spins or orbitals brings, so the crystal may be unstable against one.", "The values with spin–orbit coupling rest on a further run, with no atom moved. All the others leave it out.", "The hull is built from a list of measured and predicted phases of these elements, in the same method. Most of those were relaxed by a learned potential and then loosely by DFT, which in a few left the potential's cell as it was.", "The formation energy is relative to fcc Sr (ferromagnetic in r²SCAN+rVV10, unlike the real metal; the moments lower that metal by about 8 meV per Sr atom), fcc Ca and trigonal Te.", "The gap in r²SCAN+rVV10 is typically 20 to 30% too narrow, by our tests.", "With spin–orbit coupling a gap in r²SCAN+rVV10 is usually too narrow, so it needn't be nearer the real one than the gap without."], "caution": "Some of these results are doubtful; see the notes after them.", "values": {"formation_energy_eV_per_atom": -1.921, "energy_above_hull_meV_per_atom": 62, "cohesive_energy_eV_per_atom": 4.21, "band_gap_eV": 1.77, "gap_is_direct": false, "least_direct_gap_eV": 2.49, "density_g_per_cm3": 4.6, "volume_Å3_per_atom": 34.56, "magnetic_order": "none", "formation_energy_with_spin_orbit_eV_per_atom": -1.913, "band_gap_with_spin_orbit_eV": 1.63, "least_direct_gap_with_spin_orbit_eV": 2.38, "dimensions_of_bonding": 3, "is_polar": false, "nearest_neighbours_Å": {"Ca–Te": 3.18, "Sr–Te": 3.34}, "neighbours": {"Sr": "6 Te at 3.34 Å [SrTe₆ trigonal prism]", "Ca": "6 Te at 3.18 Å [CaTe₆ octahedron]", "Te": "3 Ca at 3.18 Å and 3 Sr at 3.34 Å"}, "lowest_mixture_of_other_formulas": [{"formula": "CaTe", "space_group": "Fm-3m", "share_of_atoms": 0.5, "formation_energy_eV_per_atom": -1.927, "structure_is_from": "the Materials Project"}, {"formula": "SrTe", "space_group": "Fm-3m", "share_of_atoms": 0.5, "formation_energy_eV_per_atom": -2.04, "structure_is_from": "the Materials Project"}], "energy_above_that_mixture_meV_per_atom": 62}, "structure": {"cell": {"a": 4.539, "c": 15.495}, "sites": [["Sr", "2c", "1/3", "2/3", 0.25], ["Ca", "2a", 0, 0, 0], ["Te", "4f", "1/3", "2/3", 0.6166]], "relaxed_in": "r²SCAN+rVV10", "before_relaxation": {"source": "a calculated one from the Alexandria database", "space_group": "P6_3/mmc", "cell": {"a": 4.579, "c": 15.597}, "sites": [["Sr", "2c", "1/3", "2/3", 0.25], ["Ca", "2a", 0, 0, 0], ["Te", "4f", "1/3", "2/3", 0.6168]]}}, "notes_on_the_results": {"notes": ["Through its 6 Te, Sr shares edges with 6 Sr and 6 Ca, and corners with 6 Ca. Through its 6 Te, Ca shares edges with 6 Sr and 6 Ca, and corners with 6 Sr.", "Another structure of this formula, one from Alexandria in space group R-3m, lies 56 meV per atom below the crystal. That structure has a formation energy of −1.977 eV per atom and 34.3 Å³ per atom, and is listed with 4 atoms in its primitive cell. On its own mesh of k-points, that structure's gap is 1.9 eV in r²SCAN+rVV10.", "No moments survive from a start with parallel spins.", "The band gap is indirect, from Γ to M. The least direct gap lies at a point near k = (0.36, 0, 0). Here k is in the reciprocal axes of the conventional cell."], "on_the_method": {"known_error": "On compounds with a large volume per atom in our tests, it missed measured formation enthalpies by 0.06 eV per atom and volumes by 1.7% on average. Its competing phases and elements may have used any of our builds. Put on one zero, their energies agreed within 0.13 meV per atom in nine of ten, but about one magnetic run in fifty ended in another state."}}, "run_times": {"relaxation_and_ground_state": ["The learned potential PET-MAD, first guess at the structure, which DFT may not use (8 atoms): 12 s on 4 vCPUs (AMD EPYC).", "r²SCAN+rVV10 single point, 3 runs (8 atoms): from 6 s (50 k-points) to 9 s (50 k-points, spin-polarised) on 4 vCPUs (AMD EPYC), summing to 23 s.", "r²SCAN+rVV10 relaxation (8 atoms, 50 k-points, 5 steps): 11 s on 4 vCPUs (AMD EPYC).", "r²SCAN+rVV10 single point with band energies, 2 runs (8 atoms, 50 k-points): 9 s (bands at 28 k-points) and 10 s (bands at 44 k-points) on 4 vCPUs (AMD EPYC).", "r²SCAN+rVV10+SOC single point with band energies, 2 runs (8 atoms, 50 k-points): 8 s (bands at 9 k-points) and 8 s (with a search for the band edges over many further k-points) on 16 vCPUs (AMD EPYC).", "Together these used 8.6 vCPU-minutes."]}}